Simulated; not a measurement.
{"formula": "YPd14Sb", "space_group": "P4/mmm", "property": "optical response and colour of a metal", "method": {"name": "r²SCAN", "program": "dft", "known_error": "In our tests on 21 metals, its reflectance near 633 nm missed the measured one by 4 percentage points in the median, but by 19 to 28 in copper, TiN and AuAl₂, and in an earlier test by 38 in VN."}, "notes": ["The spectrum is that of independent particles, without local fields or spin–orbit coupling. The free electrons' damping isn't calculated, but taken as 0.1 eV. The transitions between bands are smeared by 0.1 eV, and their lifetimes, which would smooth peaks and dips, are left out.", "A reflectance is a flat surface's at normal incidence, and the colour is that of its mirror reflection in daylight. They and ε are means over polarisations. The film is free-standing and has that mean ε, and the sunlight is AM1.5G. The sphere is far smaller than the wavelength, and a value for a range is a mean over photon energy.", "The lowest plasmon is taken as the first energy at which ε₁ rises through zero with an ε₂ under 2, or under 5 if that zero is sharp."], "structure": {"cell": {"a": 5.651, "c": 7.898}, "sites": [["Y", "1a", 0, 0, 0], ["Pd", "1b", 0, 0, 0.5], ["Pd", "1d", 0.5, 0.5, 0.5], ["Pd", "2e", 0, 0.5, 0.5], ["Pd", "2f", 0, 0.5, 0], ["Pd", "8r", 0.2524, 0.2524, 0.2547], ["Sb", "1c", 0.5, 0.5, 0]], "relaxed_in": "r²SCAN", "starting_structure": "a calculated one from the Alexandria database"}, "values": {"unscreened_plasma_energy_of_free_electrons_eV": 3.24, "least_unscreened_plasma_energy_over_polarisations_eV": 2.9, "polarisation_of_plasmon_and_onset": "across c", "lowest_plasmon_eV": null, "interband_onset_eV": null, "reflectance_percent": {"450 nm": 53, "550 nm": 59, "633 nm": 63, "650 nm": 63}, "permittivity_at_633_nm": {"ε1": -8.3, "ε2": 19}, "interband_ε2": {"0.5 eV": 115, "0.75 eV": 71, "1 eV": 47, "1.25 eV": 35, "1.5 eV": 25, "2 eV": 18, "3 eV": 11, "5 eV": 6.1}, "plasmonic_quality_−ε1/ε2_at_633_nm": 0.45, "colour_CIELAB": {"L*": 81, "a*": 0, "b*": 6, "C*": 6}, "sunlight_absorbed_by_an_opaque_piece_percent": 35, "daylight_through_a_10_nm_film_percent": 26, "width_of_hyperbolic_range_eV": 0.0, "absorption_of_a_small_sphere_in_water_um2_per_um3": {"400 to 700 nm": 19, "700 to 1350 nm": 4.3}, "mean_interband_ε2_from_800_to_2500_nm": 53}, "ground_state": {"method": "r²SCAN", "program": "dft", "energy_above_hull_meV_per_atom": 27, "magnetic_order": "none"}, "notes_on_the_results": {"notes": ["The free electrons' plasma energy is 3.24 eV (3.4 across c and 2.9 along c). The plasmon is given for light polarised across c, where the crystal conducts best. That polarisation's ε₁ first rises through zero at 9.25 eV, but with an ε₂ of 2.1 that is too damped to count as a plasmon. With such a loss a zero counts only if its width is under a fifth of its energy, and this one's width is 4.39 eV. That polarisation has no plasmon up to 24 eV.", "For light polarised across c, the ε₂ of the transitions between bands is already over 1 at 0.3 eV, the lowest energy that is looked at, so no onset is given.", "The absorption of a small sphere of it in water has no strong, clear peak between 0.5 and 5 eV, but rises to 83 μm² per μm³ by 5 eV. The sphere's plasmon needs ε₁ near −3.5 and a small ε₂."]}, "run_times": {"this_property": ["r²SCAN single point with independent-particle optics (16 atoms, 256 k-points, 293 bands, k·p interpolation between the k-points): 11 min on 4 vCPUs (Intel Xeon)."]}}